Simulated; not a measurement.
{"formula": "MgMn4O8", "space_group": "C2/m", "property": "Bader charges", "method": {"name": "r²SCAN+U (U = 1.7 eV on Mn), with Bader's analysis of the density", "program": "our DFT code", "known_error": "In our tests on over 100 crystals, our DFT code's and VASP's mean charges of an element differed by 0.01 e in the median, and by about 0.3 e at most, in perchlorates, where our DFT code's match a calculation with all the electrons."}, "notes": ["Sites are numbered by element in the order of the structure's list, and are given only where an element's atoms differ by 0.05 e or more.", "A Bader charge is not an oxidation state: in a salt it's usually smaller, and in an alloy it also counts how the atoms share the space.", "Our own script averages the atoms' charges, and gives any maximum of the density on a bond between two like atoms of a non-metal or metalloid to those atoms.", "The remaining notes are on the crystal's structure and ground state.", "In our tests on oxides, the gap in r²SCAN with a U missed measured ones by 0.5 eV on average, and was about as often too wide as too narrow.", "r²SCAN+U can choose the wrong magnetic order, or give one to a crystal that really has none."], "caution": "The crystal's structure or ground state is in some doubt; see the notes after the results.", "structure": {"cell": {"a": 9.758, "b": 5.597, "c": 6.263, "beta": 128.46}, "sites": [["Mg", "2a", 0, 0, 0], ["Mn", "4f", 0.25, 0.25, 0.5], ["Mn", "4i", 0.3137, 0, 0.0682], ["O", "4i", 0.0904, 0, 0.3779], ["O", "4i", 0.4149, 0, 0.6358], ["O", "8j", 0.2045, 0.2359, 0.1483]], "relaxed_in": "r²SCAN+U (U = 1.7 eV on Mn)", "starting_structure": "a calculated one from the Materials Project"}, "values": {"mean_charges_e": {"Mg": 1.74, "Mn": 1.93, "O": -1.18}, "charges_of_unlike_sites_e": {"Mn1": 2.01, "Mn2": 1.84, "O1": -1.16, "O2": -1.13, "O3": -1.22}, "mean_basin_volumes_Å3": {"Mg": 4.3, "Mn": 7.7, "O": 12.3}}, "ground_state": {"method": "r²SCAN+U", "program": "our DFT code", "energy_above_hull_meV_per_atom": 64, "magnetic_order": "antiferromagnetic"}, "notes_on_the_results": {"notes": ["The remaining notes are on the crystal's structure and ground state.", "Another structure of this formula, one from the Materials Project in space group R-3m, lies 13 meV per atom below the crystal."]}, "run_times": {"this_property": ["Our DFT code, r²SCAN+U single point with Bader charges (26 atoms, 147 k-points, spin-polarised): 80 s on 16 vCPUs (Intel Xeon)."]}}